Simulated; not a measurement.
{"formula": "C26H36NiO4P2", "space_group": "P-1", "property": "Bader charges", "method": {"name": "r²SCAN+rVV10, with Bader's analysis of the density", "program": "our DFT code", "known_error": "In our tests on over 100 crystals, our DFT code's and VASP's mean charges of an element differed by 0.01 e in the median, and by about 0.3 e at most, in perchlorates, where our DFT code's match a calculation with all the electrons."}, "notes": ["Sites are numbered by element in the order of the structure's list, and are given only where an element's atoms differ by 0.05 e or more.", "A Bader charge is not an oxidation state: in a salt it's usually smaller, and in an alloy it also counts how the atoms share the space.", "Our own script averages the atoms' charges, and gives any maximum of the density on a bond between two like atoms of a non-metal or metalloid to those atoms.", "The remaining notes are on the crystal's structure and ground state.", "Without a U, the gap in r²SCAN+rVV10 of a compound with moments on an open d shell can be several times too narrow.", "r²SCAN+rVV10 can choose the wrong magnetic order, or give one to a crystal that really has none."], "caution": "The crystal's structure or ground state is in some doubt; see the notes after the results.", "structure": {"cell": {"a": 8.236, "b": 8.718, "c": 9.992, "alpha": 65.94, "beta": 80.19, "gamma": 76}, "sites": [["Ni", "1a", 0, 0, 0], ["H", "2i", 0.0235, 0.7871, 0.7481], ["H", "2i", 0.0606, 0.3332, 0.0768], ["H", "2i", 0.1199, 0.8626, 0.4704], ["H", "2i", 0.1239, 0.5709, 0.8419], ["H", "2i", 0.1535, 0.3539, 0.562], ["H", "2i", 0.1382, 0.5484, 0.1814], ["H", "2i", 0.0616, 0.6574, 0.5499], ["H", "2i", 0.2492, 0.6915, 0.4319], ["H", "2i", 0.2176, 0.1254, 0.4229], ["H", "2i", 0.2743, 0.0621, 0.1948], ["H", "2i", 0.3287, 0.6191, 0.1569], ["H", "2i", 0.314, 0.475, 0.0765], ["H", "2i", 0.365, 0.422, 0.642], ["H", "2i", 0.3107, 0.716, 0.6634], ["H", "2i", 0.37, 0.3681, 0.834], ["H", "2i", 0.4271, 0.2325, 0.4927], ["H", "2i", 0.4749, 0.22, 0.7552], ["H", "2i", 0.4607, 0.8925, 0.9585], ["C", "2i", 0.0283, 0.7986, 0.3161], ["C", "2i", 0.0564, 0.6889, 0.8551], ["C", "2i", 0.1143, 0.2696, 0.671], ["C", "2i", 0.118, 0.7477, 0.4519], ["C", "2i", 0.2097, 0.2391, 0.7868], ["C", "2i", 0.2463, 0.5841, 0.1038], ["C", "2i", 0.3327, 0.1474, 0.3528], ["C", "2i", 0.363, 0.3194, 0.7508], ["C", "2i", 0.3677, 0.7984, 0.8234], ["C", "2i", 0.3642, 0.1119, 0.2258], ["C", "2i", 0.4011, 0.7639, 0.6955], ["C", "2i", 0.4501, 0.209, 0.392], ["C", "2i", 0.4865, 0.8616, 0.8612], ["P", "2i", 0.1746, 0.7702, 0.9412], ["O", "2i", 0.0924, 0.9005, 0.1993], ["O", "2i", 0.1802, 0.148, 0.9208]], "relaxed_in": "r²SCAN+rVV10", "starting_structure": "a measured one from the Crystallography Open Database"}, "values": {"mean_charges_e": {"Ni": 1.14, "H": 0.04, "C": -0.05, "P": 1.8, "O": -1.22}, "charges_of_unlike_sites_e": {"H1": 0.04, "H2": 0.07, "H3": 0.03, "H4": 0.03, "H5": 0.02, "H6": 0.05, "H7": 0.03, "H8": 0.03, "H9": 0.03, "H10": 0.11, "H11": 0.05, "H12": 0.05, "H13": 0.01, "H14": 0.04, "H15": 0.03, "H16": 0.05, "H17": 0.05, "H18": 0.06, "C1": 0.84, "C2": -0.66, "C3": -0.08, "C4": -0.05, "C5": 0.85, "C6": -0.65, "C7": -0.04, "C8": -0.06, "C9": -0.65, "C10": -0.05, "C11": -0.04, "C12": -0.03, "C13": -0.05}, "mean_basin_volumes_Å3": {"Ni": 9.3, "H": 6.9, "C": 11.0, "P": 11.3, "O": 14.9}}, "ground_state": {"method": "r²SCAN+rVV10", "program": "our DFT code", "energy_above_hull_meV_per_atom": 160, "magnetic_order": "ferromagnetic", "kind_of_order_is_decided_in_this_method": false}, "notes_on_the_results": {"notes": ["The remaining notes are on the crystal's structure and ground state.", "Its volume ends 6% smaller than in the measured structure from which it began. The calculation leaves out thermal and zero-point expansion.", "The magnetic order is undecided, since the lowest states are too close to rank with confidence. The spins lie 8.2 Å or more apart and hardly couple, so they would be paramagnetic at all but the lowest temperatures.", "The gap depends on the order: in r²SCAN+rVV10 and on the same k-points, another state, with opposed spins and no net moment, has a gap that is 0.06 eV wider."]}, "run_times": {"this_property": ["Our DFT code, r²SCAN+rVV10 single point with Bader charges (69 atoms, 80 k-points, spin-polarised): 2.2 min on 16 vCPUs (AMD EPYC)."]}}